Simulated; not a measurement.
{"formula": "NaBaPaO4", "space_group": "Imma", "property": "refractive index and optical absorption", "method": {"name": "r²SCAN by independent particles, moved to HSE06's gap, without excitons, local fields, phonons or spin–orbit coupling", "program": "dft", "known_error": "In our tests on 54 crystals with direct gaps over 1.2 eV, it missed the refractive index measured below the gap by 3% on average, while Abbe numbers were about a quarter too high, and absorption near the edge was often only half the measured."}, "notes": ["If p, d or f levels of Pa form a band edge, spin–orbit coupling mixes them, which can brighten a weak or forbidden transition, though not one that parity forbids, and can shrink the spread between polarisations. r²SCAN misplaces the f levels of Pa, so the transitions from or to them are unreliable.", "The onsets share the error of HSE06's gap. In our three tests on gaps that end in an empty f level, HSE06 without spin–orbit coupling lay 0 to 1.1 eV above the measured optical gap.", "Coordinates of k are in the reciprocal axes of the conventional cell.", "The remaining notes are on the crystal's structure and ground state.", "Few compounds of Pa have been made, so a missing competing phase is likelier than usual.", "Where empty 5f levels set the gap, that in r²SCAN can be far narrower than a hybrid functional's, and we haven't tested it against measurement.", "With spin–orbit coupling a gap in r²SCAN is usually too narrow, so it needn't be nearer the real one than the gap without."], "caution": "Some of these results are doubtful; see the notes after them.", "structure": {"cell": {"a": 7.211, "b": 7.239, "c": 9.854}, "sites": [["Na", "4c", 0.25, 0.25, 0.25], ["Ba", "4e", 0, 0.25, 0.639], ["Pa", "4a", 0, 0, 0], ["O", "8h", 0, 0.0254, 0.2075], ["O", "8i", 0.1921, 0.25, 0.9927]], "relaxed_in": "r²SCAN", "starting_structure": "a calculated one from the Alexandria database"}, "values": {"refractive_index_at_long_wavelengths": 1.83, "electronic_permittivity": 3.33, "refractive_index_at_589_nm": 1.86, "refractive_index_at_589_nm_by_polarisation": {"along a": 1.77, "along b": 1.88, "along c": 1.92}, "birefringence_at_long_wavelengths": 0.134, "birefringence_at_589_nm": 0.142, "abbe_number": 37, "onset_of_direct_absorption_at_1_per_μm_eV": 5.27, "onset_above_band_gap_eV": 0.42, "onset_of_direct_absorption_at_10_per_μm_eV": 5.69, "direct_absorption_at_589_nm_per_μm": 0, "efficiency_of_an_ideal_solar_cell_0.5_μm_thick_by_direct_absorption_percent": 0.0}, "ground_state": {"method": "r²SCAN", "program": "dft", "energy_above_hull_meV_per_atom": 70, "magnetic_order": "none"}, "notes_on_the_results": {"notes": ["Every transition is moved up by 1.26 eV, which makes the least direct gap 5.00 eV, as in HSE06. The band gap in HSE06 is 4.85 eV, and without phonons nothing is absorbed between the two.", "The transition across r²SCAN's least direct gap, at the zone-boundary point k = (0, 0, 1), is forbidden or nearly so: its Kane energy 2|p|²/m is under 0.01 eV. The first transition at that point whose mean Kane energy is 1 eV or more lies 1.43 eV higher.", "Some polarisation reaches 1 per μm at 5.10 eV, and at 5.38 eV all of them do, a spread of 0.28 eV. By axis, it is first reached at 5.13 eV along a, 5.28 eV along b and 5.10 eV along c. In between, the strongest absorption falls back to 1.0 per μm, at 5.24 eV.", "Up to 12 eV, the mean ε₂, smoothed by 0.1 eV, has peaks of 3.6 at 7.3 eV, 4.5 at 8.2 eV, 5.5 at 9.1 eV and 3.4 at 10.3 eV.", "Spin–orbit coupling, which is left out, narrows the least direct gap by 0.25 eV, and may move the onsets by as much."]}, "run_times": {"this_property": ["HSE06 single point with band energies (14 atoms, 3×3×3 k-mesh, bands at 6 k-points): 56 s on 16 vCPUs (Intel Xeon).", "r²SCAN single point with independent-particle optics (14 atoms, 4×4×4 k-mesh, 141 bands, k·p interpolation between the k-points): 2.0 min on 4 vCPUs (Intel Xeon).", "r²SCAN single point with independent-particle optics (14 atoms, 4×4×4 k-mesh, 1 k-point for the optics, 62 empty bands): 31 s on 4 vCPUs (Intel Xeon).", "Together these used 25 vCPU-minutes."]}}